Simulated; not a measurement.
{"material": "Pm-3m RuAl(110) on Fm-3m HfB₁₂(110)", "family": "joints between two conductors", "design": {"substrate": "HfB12", "film": "RuAl", "fit": 1}, "method": "One abrupt interface between two stoichiometric slabs in vacuum, at 0 K, with the film strained to the substrate. Indices are on the axes of each space group's standard setting. Each crystal was relaxed beforehand in r²SCAN+rVV10 in VASP. The learned potential PET-MAD ranked its faces and endings, and with D3 chose the arrangement, and but for magnetic metals and some other magnets set the film's thinning and inner displacements and each slab's far face, which DFT holds as they are. r²SCAN+rVV10 in our DFT code (PAW, 480 eV, dipole correction) relaxed up to 6 Å on each side of the interface, and the same atoms of each slab alone, for up to three pairs of endings. The values are those of the pair with the highest work of separation less the cost of its two cuts, which is the potential's less what the bare slabs gain in DFT.", "check_against_measurements": {"summary": "The works were compared with published values for 30 pairs. The 6 pairs of solid elements, whose values rest on estimated surface energies, were 0.27 J/m² off (root mean square), but the 24 of a metal on a carbide, nitride or boride, mostly measured as liquid drops and then raised by 28% (the median by which the solid metals' calculated surface energies exceed their liquids' measured surface tensions), were 1.3 J/m² too high on average, and their differences hardly beat predicting none (1.15 against 1.26 J/m²). The work functions of 41 faces, nearly all of elements, were 0.31 eV off, and 0.11 eV too low on average. Works between other compounds, and the distance, are unchecked. About a fifth of the library was added after this comparison: most of its magnets, ordered alloys and semimetals, every crystal of over 24 atoms, and those with Pr, Nd or a noble gas.", "properties": {"work of separation": {"bar": "missed, with an error in a change of 1.18 J/m², against a bar of 0.45 and 1.44 for predicting no change", "least_change_taken_as_resolved": "1.45 J/m²"}, "contact potential": {"bar": "missed, with an error in a change of 0.41 eV, against a bar of 0.30 and 0.82 for predicting no change", "least_change_taken_as_resolved": "0.45 eV"}}}, "warnings": ["Nothing tests how far the two crystals would react in time, or whether this interface could be grown. Other faces, endings or oxygen contents can give very different values."], "caution": "Some of these results are doubtful; see the notes after them.", "substrate": {"formula": "HfB12", "space_group": "Fm-3m", "lattice_lengths_A": [7.364, 7.364, 7.364], "face": "(110)", "cells_in_the_ending": 1, "outer_planes_before_relaxing": "B₅, HfB₂ at 0.9 Å, B₅ at 1.8 Å, B₅ at 2.6 Å", "on_the_relaxed_bare_face": "each element's outermost atom lies at a depth of 0.0 Å for B and 1.6 Å for Hf", "bare_work_function_eV": 5.0}, "film": {"formula": "RuAl", "space_group": "Pm-3m", "lattice_lengths_A": [2.979, 2.979, 2.979], "face": "(110)", "cells_in_the_ending": 1, "outer_planes_before_relaxing": "RuAl, RuAl at 2.1 Å", "on_the_relaxed_bare_face": "each element's outermost atom lies at a depth of 0.0 Å for Ru and 0.0 Å for Al", "note": "The lattice lengths are the unstrained crystal's, and the bare levels the strained film's.", "bare_work_function_eV": 4.81}, "fit": "3 cells of RuAl(110) on 1 of HfB₁₂(110), with [1-11] along [1-10], in 38.3 Å² and 88 atoms; the film is strained by +0.9% and +0.9% in the plane and −0.5% along its normal", "values": {"work_of_separation_J_per_m2": 5.34, "shortest_distance_across_A": 2.09, "contact_potential_eV": -0.19}, "standard_errors": {}, "definitions": {"work_of_separation_J_per_m2": "The energy to part the interface into two relaxed slabs, with the film still strained.", "shortest_distance_across_A": "The shortest distance between an atom of the substrate and one of the film.", "contact_potential_eV": "The film's work function less the substrate's, on the bare faces that join."}, "search": ["the learned potential PET-MAD, with D3's dispersion, relaxed 30 placings of 3 pairs of endings, and has a work of separation of 5.40 J/m² for this one", "HfB₁₂ ends, before relaxing and in one cell of its face, in B₅, HfB₂ at 0.9 Å, B₅ at 1.8 Å, B₅ at 2.6 Å", "RuAl ends, before relaxing and in one cell of its face, in RuAl, RuAl at 2.1 Å"], "other_endings": ["in the same DFT with HfB₁₂ ending in B₅, B₅ at 0.9 Å, HfB₂ at 1.8 Å, B₅ at 2.6 Å, which ranks 0.57 J/m² behind: contact potential −0.42 eV and work of separation 4.60 J/m², with a bare work function of 5.23 eV for HfB₁₂ and Ru–B nearest across (its joined cell's furthest atom, of B, moved 0.59 Å)", "in the same DFT with HfB₁₂ ending in HfB₂, B₅ at 0.9 Å, B₅ at 1.7 Å, HfB₂ at 2.6 Å, which ranks 0.87 J/m² behind: contact potential +0.33 eV and work of separation 4.37 J/m², with a bare work function of 4.48 eV for HfB₁₂ and Ru–B nearest across (its joined cell's furthest atom, of Hf, moved 0.50 Å)"], "bonding": "shortest distance across 2.09 Å (Ru–B, the film's atom first); contacts within 1.17 times their covalent radii and 0.7 Å of both atoms' shortest: Ru–B 28.7 per nm² at 2.09–2.65 Å, Al–B 15.6 per nm² at 2.18–2.37 Å", "structure": {"cell_A": [[5.207, 0.0, 0.0], [0.0, 7.364, 0.0], [0.0, 0.0, 35.84]], "symbols": "B B B B B Hf B B B B B B B B B B B B Hf B B B B B B B B B B B B Hf B B B B B B B B B B B B Hf B B B B B B B Ru Al Ru Al Ru Al Ru Al Ru Al Ru Al Ru Al Ru Al Ru Al Ru Al Ru Al Ru Al Ru Al Ru Al Ru Al Ru Al Ru Al Ru Al", "substrate_atoms": 52, "positions_from_the_learned_potential_A": [[4.05, 2.26, 6.94], [3.28, 6.42, 7.51], [4.05, 5.12, 6.94], [3.29, 0.94, 7.5], [4.7, 3.69, 7.19], [2.78, 3.69, 8.64], [4.58, 0.0, 8.3], [1.09, 0.0, 8.43], [5.17, 3.68, 8.91], [1.97, 6.01, 8.87], [3.62, 1.18, 9.23], [1.97, 1.36, 8.87], [3.62, 6.19, 9.23], [1.02, 4.79, 9.79], [4.46, 2.41, 10.0], [1.02, 2.58, 9.79], [4.46, 4.96, 10.0], [2.42, 0.0, 9.95], [5.1, 0.0, 11.02], [1.85, 3.68, 10.9], [3.53, 3.68, 10.89], [2.54, 0.0, 11.65], [4.36, 2.42, 11.74], [0.9, 4.95, 11.64], [4.36, 4.95, 11.74], [0.9, 2.41, 11.64], [3.46, 1.24, 12.53], [1.71, 6.1, 12.57], [3.47, 6.13, 12.51], [1.7, 1.25, 12.55], [0.09, 3.68, 12.6], [2.71, 3.65, 13.33], [4.33, 0.01, 13.42], [0.81, 7.36, 13.4], [0.12, 3.69, 14.29], [1.66, 6.16, 14.37], [3.45, 1.28, 14.31], [1.69, 1.21, 14.34], [3.43, 6.1, 14.28], [0.82, 5.0, 15.3], [4.35, 2.48, 15.13], [0.9, 2.39, 15.23], [4.32, 4.93, 15.09], [2.61, 7.36, 15.24], [5.09, 0.07, 15.73], [1.91, 3.67, 15.91], [3.59, 3.75, 16.2], [2.38, 7.34, 16.92], [4.41, 2.29, 16.84], [1.1, 4.61, 17.0], [4.72, 5.21, 16.72], [1.12, 2.61, 17.03], [4.71, 0.13, 28.9], [3.84, 2.58, 28.87], [2.97, 1.35, 26.82], [0.37, 1.35, 26.85], [4.71, 0.12, 24.76], [3.84, 2.58, 24.74], [2.96, 1.35, 22.67], [0.36, 1.35, 22.67], [4.69, 0.11, 20.56], [3.84, 2.58, 20.62], [2.9, 1.39, 18.3], [0.32, 1.29, 18.61], [1.24, 2.58, 28.9], [0.37, 5.04, 28.87], [4.71, 3.81, 26.82], [2.1, 3.81, 26.85], [1.24, 2.58, 24.76], [0.37, 5.03, 24.74], [4.71, 3.81, 22.67], [2.11, 3.81, 22.67], [1.22, 2.58, 20.58], [0.38, 5.04, 20.61], [4.73, 3.8, 18.31], [2.21, 3.82, 18.65], [2.97, 5.04, 28.9], [2.1, 0.13, 28.87], [1.24, 6.26, 26.82], [3.84, 6.26, 26.85], [2.97, 5.03, 24.76], [2.1, 0.12, 24.74], [1.24, 6.26, 22.67], [3.84, 6.26, 22.68], [2.99, 5.06, 20.56], [2.09, 0.13, 20.58], [1.21, 6.26, 18.31], [3.79, 6.3, 18.52]], "relaxed_positions_A": [[4.05, 2.26, 6.94], [3.28, 6.42, 7.51], [4.05, 5.12, 6.94], [3.29, 0.94, 7.5], [4.7, 3.69, 7.19], [2.78, 3.69, 8.64], [4.58, 0.0, 8.3], [1.09, 0.0, 8.43], [5.17, 3.68, 8.91], [1.97, 6.01, 8.87], [3.62, 1.18, 9.23], [1.97, 1.36, 8.87], [3.62, 6.19, 9.23], [1.02, 4.79, 9.79], [4.46, 2.41, 10.0], [1.02, 2.58, 9.79], [4.46, 4.96, 10.0], [2.42, 0.0, 9.95], [5.1, 0.0, 11.02], [1.85, 3.68, 10.9], [3.53, 3.68, 10.89], [2.54, 0.0, 11.65], [4.36, 2.42, 11.74], [0.9, 4.95, 11.64], [4.36, 4.95, 11.74], [0.9, 2.41, 11.64], [3.46, 1.24, 12.52], [1.69, 6.11, 12.55], [3.47, 6.14, 12.5], [1.69, 1.25, 12.55], [0.08, 3.68, 12.6], [2.74, 3.66, 13.28], [4.32, 0.0, 13.42], [0.79, 7.37, 13.41], [0.09, 3.68, 14.29], [1.66, 6.16, 14.35], [3.44, 1.27, 14.3], [1.67, 1.2, 14.36], [3.42, 6.1, 14.27], [0.83, 4.98, 15.27], [4.33, 2.46, 15.13], [0.89, 2.39, 15.27], [4.31, 4.94, 15.09], [2.59, 7.35, 15.24], [5.04, 0.02, 15.76], [1.92, 3.69, 15.92], [3.61, 3.75, 16.22], [2.4, 7.3, 16.91], [4.48, 2.29, 16.83], [1.1, 4.68, 16.99], [4.66, 5.19, 16.73], [1.16, 2.64, 17.05], [4.75, 0.13, 28.92], [3.88, 2.58, 28.89], [3.01, 1.35, 26.83], [0.41, 1.35, 26.86], [4.75, 0.13, 24.78], [3.88, 2.58, 24.76], [3.01, 1.35, 22.67], [0.41, 1.36, 22.67], [4.74, 0.11, 20.56], [3.89, 2.57, 20.61], [2.98, 1.39, 18.31], [0.38, 1.28, 18.61], [1.28, 2.58, 28.92], [0.41, 5.04, 28.89], [4.75, 3.81, 26.83], [2.14, 3.81, 26.86], [1.28, 2.58, 24.78], [0.41, 5.04, 24.76], [4.75, 3.81, 22.68], [2.14, 3.81, 22.67], [1.28, 2.58, 20.56], [0.43, 5.03, 20.61], [4.77, 3.77, 18.31], [2.25, 3.84, 18.64], [3.02, 5.04, 28.92], [2.15, 0.13, 28.89], [1.28, 6.26, 26.83], [3.88, 6.26, 26.86], [3.01, 5.04, 24.78], [2.14, 0.13, 24.76], [1.29, 6.27, 22.67], [3.89, 6.26, 22.68], [3.05, 5.05, 20.57], [2.14, 0.13, 20.57], [1.26, 6.26, 18.36], [3.83, 6.3, 18.51]], "largest_force_eV_per_A": 0.036}, "notes_on_the_results": {"warnings": ["Alone, the slab of HfB₁₂ has rearranged, moving an atom of B by 1.7 Å. Its bare levels are that slab's, and the work is measured against it."]}, "run_times": ["structure search with the learned potential PET-MAD and D3 (88 atoms): 479 s on 16 vCPUs (AMD EPYC).", "r²SCAN+rVV10 relaxation of a slab in our DFT code, 7 runs (36 to 88 atoms): 26 to 109 s each on 16 vCPUs (AMD EPYC, Intel Xeon).", "r²SCAN+rVV10 single point of a slab in our DFT code, 7 runs (36 to 88 atoms): 24 to 86 s each on 16 vCPUs (AMD EPYC, Intel Xeon)."]}